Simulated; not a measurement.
{"formula": "Mo6Co7", "space_group": "R-3m", "property": "magnetic moments under pressure", "method": {"name": "r²SCAN, from cells of slightly less and more volume with the shape and atoms relaxed, at 0 K", "program": "dft", "known_error": "In our tests of r²SCAN on three strongly magnetic metals, the net moment's fall with pressure was within 12% of the measured one in two of them, but three times too small in YFe₂, and in 29 crystals whose d ln m/d ln V was 1 or more, another meta-GGA found no magnetic order in half, and typically differed by a factor of two in the rest."}, "notes": ["The remaining notes are on the crystal's structure and ground state.", "r²SCAN puts the magnetic metals Cr, Fe and Co too low in energy beside many of their compounds, so one that has been made can seem unstable, most of all where that element is among its competing phases.", "r²SCAN can give a metal moments that are too large, or that the real one lacks, and can choose the wrong order."], "caution": "The crystal's structure or ground state is in some doubt; see the notes after the results.", "structure": {"cell": {"a": 4.756, "c": 25.549}, "sites": [["Mo", "6c", 0, 0, 0.1666], ["Mo", "6c", 0, 0, 0.3479], ["Mo", "6c", 0, 0, 0.4529], ["Co", "3a", 0, 0, 0], ["Co", "18h", 0.1681, 0.8319, 0.9243]], "relaxed_in": "r²SCAN", "starting_structure": "a measured one from the Crystallography Open Database"}, "values": {"log_moment_slope_with_log_volume": 1.81, "hydrostatic_bulk_modulus_GPa": 238}, "ground_state": {"method": "r²SCAN", "program": "dft", "energy_above_hull_meV_per_atom": 83, "magnetic_order": "ferromagnetic", "kind_of_order_is_decided_in_this_method": false}, "notes_on_the_results": {"notes": ["With 2% less and more volume (steps of 0.02 in ln V), and the shape and atoms relaxed, in the same magnetic order, the pressure changes by +4.95 and −4.56 GPa, which is a bulk modulus of 238 GPa. Each 1% of volume changes a by 0.33% and c by 0.33%.", "The integral of the spin density's size, which is 1.08 μB per atom, changes by −3.74% when squeezed and by +3.48% when stretched, so d ln m/d ln V is 1.81. The net moment changes by −0.438 and +0.406 μB per formula unit.", "The remaining notes are on the crystal's structure and ground state.", "The magnetic order is undecided, since the lowest states are too close to rank with confidence."]}, "run_times": {"this_property": ["r²SCAN relaxation in a fixed cell, 5 runs (13 atoms, 578 k-points, spin-polarised): from 62 s (3 steps) to 1.9 min (5 steps) on 16 vCPUs (AMD EPYC), summing to 7.2 min."]}}